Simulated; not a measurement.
{"formula": "Ag4SiO4", "space_group": "P4_2/n", "property": "spin–orbit splittings at the band edges", "method": {"name": "r²SCAN with spin–orbit coupling", "program": "dft", "known_error": "In our tests on 11 semiconductors with no atom heavier than tellurium, r²SCAN's split-off energies were typically 5% under the measured ones (in Carrier and Wei, arXiv:cond-mat/0403409), while its gaps are usually too narrow, and its spin splittings have had only one test against measurement (Sakano et al., arXiv:1205.3005)."}, "notes": ["The bands, and so the gap, were made self-consistent with spin–orbit coupling, with no atom moved.", "The crystal has an inversion, which with time reversal keeps every level twofold, so no band's spins are split.", "Coordinates of k are in the reciprocal axes of the conventional cell.", "The remaining notes are on the crystal's structure and ground state.", "r²SCAN puts Cu's and Ag's filled d levels too high, so such a compound's gap is typically 0.8 to 1.5 eV too narrow, and can close."], "structure": {"origin_choice": 2, "cell": {"a": 7.413, "c": 4.761}, "sites": [["Ag", "8g", 0.0733, 0.6389, 0.2081], ["Si", "2a", 0.25, 0.25, 0.25], ["O", "8g", 0.0793, 0.1872, 0.0549]], "relaxed_in": "r²SCAN", "starting_structure": "a measured one from the Crystallography Open Database"}, "values": {"r²SCAN_gap_without_the_coupling_eV": 0.97, "r²SCAN_gap_with_the_coupling_eV": 0.97, "valence_top_at": "near k = (0, 0, 0.48)", "conduction_bottom_at": "Γ", "valence_spin_splitting_meV": 0, "valence_spin_splitting_coefficient_α_eV_Å": 0, "conduction_spin_splitting_meV": 0, "conduction_spin_splitting_coefficient_α_eV_Å": 0}, "ground_state": {"method": "r²SCAN", "program": "dft", "energy_above_hull_meV_per_atom": 0, "magnetic_order": "none"}, "notes_on_the_results": {"notes": ["Without the coupling, neither edge is a threefold level that lies clear of the other bands, so no split-off energy is given."]}, "run_times": {"this_property": ["r²SCAN+SOC single point with band energies (18 atoms, 54 k-points, with a search for the band edges): 4.3 min on 16 vCPUs (Intel Xeon)."]}}